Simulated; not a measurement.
{"material": "amorphous Tm₀.₈Al₀.₂O₁.₀₉N₀.₂₇ on GaN", "family": "amorphous insulators on GaN and silicon carbide", "design": {"channel": "GaN", "host": "Tm", "guest": "Al", "share": 0.2, "nitrogen": 0.2}, "what": "one periodic stack of amorphous Tm₀.₈Al₀.₂O₁.₀₉N₀.₂₇ and GaN(0001), with two interfaces", "formula": "Al9Ga120Tm37H18N134O57", "method": "Quenched from the melt with the learned potential PET-MAD, and partly relaxed in r²SCAN (our DFT code) with the channel's inner planes held. The barriers use this stack's line-up, HSE06 edges for the channel, and dielectric-dependent PBE0 edges for the vibrating glass. The channel is two mirrored halves, whose backs are capped with hydrogen and face each other across a gap.", "check_against_measurements": {"summary": "Barriers for holes were compared with 18 photoemission values from three groups, mostly of simple oxides on GaN. A change of insulator within one group's values was 0.63 eV off, against 1.03 eV for predicting no change, but among the metal oxides alone it was hardly better than predicting no change. Barriers for electrons failed the same check (1.6 eV off, no better than no change), and oxynitrides, the interface's own dipole and the other properties are unchecked.", "properties": {"barrier for holes": {"bar": "missed, with an error in a change of 0.63 eV, where 0.5 was allowed and predicting no change gives 1.03", "least_change_taken_as_resolved": "0.65 eV"}}, "failed": {"barrier for electrons": "an error in a change of 1.63 eV, against a bar of 0.50 and 1.60 for predicting no change"}}, "known_limit": "Against 12 measured cases on GaN and SiC, ten of this method's conduction edges were within about 0.8 eV, as often high as low. MgO's was about 3 eV too low, and that of an oxide of Al and Ti 1.5 eV too high. So a change in the barrier for electrons between insulators was no better than predicting none. Where our DFT code holds a lanthanide's 4f shell in the core, it uses pslibrary's PAW files with an added f projector. That projector was set by agreement with VASP, so a repeat in VASP isn't wholly independent.", "caveats": ["The learned potential treated Tm as Lu. DFT has Tm with its 4f shell in the core, so the edges leave out any 4f levels.", "By our own rule, a cell is partly crystallised if its cations' strongest Bragg peak is over half a perfect crystal's. Glassy ones have 0.15 to 0.4 of it, and some lie between.", "The hybrid's gaps of these glasses can miss those of real films by about 2 eV either way. Silica's is 9.9 eV against a measured 8.9 (Afanas'ev and Stesmans, 2000), and MgO's barriers on GaN are 2.3 eV for holes and 0.1 for electrons, against a measured 1.2 and 2.8 (Supardan and colleagues, 2019)."], "quench_ps": 13.8, "partly_crystallised": false, "strongest_bragg_peak_of_the_cations": 0.305, "barriers_ev": {"electrons": 1.742, "holes": -0.608}, "r2scan_gap_at_one_k_point_ev": 1.313, "largest_force_left_ev_angstrom": 0.107, "structure_from_learned_potential": {"lattice_angstrom": [[9.567, 5.524, 0.0], [-9.567, 5.524, 0.0], [0.0, 0.0, 46.302]], "sites_fractional": [["Ga", 0.0021, 0.5043, 0.6069], ["Ga", 0.1672, 0.8379, 0.607], ["Ga", 0.0007, 0.0046, 0.6053], ["Ga", 0.1666, 0.3392, 0.6056], ["Ga", 0.3363, 0.6691, 0.5974], ["Ga", 0.3341, 0.169, 0.6056], ["Ga", 0.502, 0.5015, 0.6031], ["Ga", 0.6694, 0.8315, 0.6072], ["Ga", 0.4988, 0.9929, 0.6119], ["Ga", 0.667, 0.3341, 0.6064], ["Ga", 0.8373, 0.6702, 0.6037], ["Ga", 0.8323, 0.1689, 0.6071], ["N", 0.1687, 0.6709, 0.5924], ["N", 0.3368, 0.0009, 0.5938], ["N", 0.1686, 0.1724, 0.592], ["N", 0.3342, 0.5011, 0.5908], ["N", 0.5051, 0.8355, 0.5926], ["N", 0.501, 0.3334, 0.5915], ["N", 0.6701, 0.669, 0.5909], ["N", 0.8312, 0.001, 0.593], ["N", 0.6612, 0.1627, 0.5938], ["N", 0.8352, 0.5009, 0.5924], ["N", 0.0032, 0.8377, 0.5917], ["N", 0.9992, 0.337, 0.5923], ["Ga", 0.1646, 0.6671, 0.549], ["Ga", 0.3348, 0.0002, 0.551], ["Ga", 0.1671, 0.1672, 0.5498], ["Ga", 0.3331, 0.4981, 0.5482], ["Ga", 0.5035, 0.837, 0.5494], ["Ga", 0.5004, 0.3324, 0.5495], ["Ga", 0.6675, 0.6678, 0.5492], ["Ga", 0.8331, 0.0005, 0.5503], ["Ga", 0.6655, 0.1656, 0.5511], ["Ga", 0.8331, 0.4993, 0.5499], ["Ga", 0.0009, 0.8344, 0.5496], ["Ga", 0.9992, 0.3333, 0.5501], ["N", 0.0, 0.5, 0.5361], ["N", 0.1667, 0.8333, 0.5361], ["N", 0.0, 0.0, 0.5361], ["N", 0.1667, 0.3333, 0.5361], ["N", 0.3333, 0.6667, 0.5361], ["N", 0.3333, 0.1667, 0.5361], ["N", 0.5, 0.5, 0.5361], ["N", 0.6667, 0.8333, 0.5361], ["N", 0.5, 0.0, 0.5361], ["N", 0.6667, 0.3333, 0.5361], ["N", 0.8333, 0.6667, 0.5361], ["N", 0.8333, 0.1667, 0.5361], ["Ga", 0.0, 0.5, 0.4938], ["Ga", 0.1667, 0.8333, 0.4938], ["Ga", 0.0, 0.0, 0.4938], ["Ga", 0.1667, 0.3333, 0.4938], ["Ga", 0.3333, 0.6667, 0.4938], ["Ga", 0.3333, 0.1667, 0.4938], ["Ga", 0.5, 0.5, 0.4938], ["Ga", 0.6667, 0.8333, 0.4938], ["Ga", 0.5, 0.0, 0.4938], ["Ga", 0.6667, 0.3333, 0.4938], ["Ga", 0.8333, 0.6667, 0.4938], ["Ga", 0.8333, 0.1667, 0.4938], ["N", 0.1667, 0.6667, 0.48], ["N", 0.3333, 1.0, 0.48], ["N", 0.1667, 0.1667, 0.48], ["N", 0.3333, 0.5, 0.48], ["N", 0.5, 0.8333, 0.48], ["N", 0.5, 0.3333, 0.48], ["N", 0.6667, 0.6667, 0.48], ["N", 0.8333, 1.0, 0.48], ["N", 0.6667, 0.1667, 0.48], ["N", 0.8333, 0.5, 0.48], ["N", 0.0, 0.8333, 0.48], ["N", 1.0, 0.3333, 0.48], ["Ga", 0.1667, 0.6667, 0.4377], ["Ga", 0.3333, 1.0, 0.4377], ["Ga", 0.1667, 0.1667, 0.4377], ["Ga", 0.3333, 0.5, 0.4377], ["Ga", 0.5, 0.8333, 0.4377], ["Ga", 0.5, 0.3333, 0.4377], ["Ga", 0.6667, 0.6667, 0.4377], ["Ga", 0.8333, 1.0, 0.4377], ["Ga", 0.6667, 0.1667, 0.4377], ["Ga", 0.8333, 0.5, 0.4377], ["Ga", 0.0, 0.8333, 0.4377], ["Ga", 1.0, 0.3333, 0.4377], ["N", 0.0, 0.5, 0.4239], ["N", 0.1667, 0.8333, 0.4239], ["N", 0.0, 0.0, 0.4239], ["N", 0.1667, 0.3333, 0.4239], ["N", 0.3333, 0.6667, 0.4239], ["N", 0.3333, 0.1667, 0.4239], ["N", 0.5, 0.5, 0.4239], ["N", 0.6667, 0.8333, 0.4239], ["N", 0.5, 0.0, 0.4239], ["N", 0.6667, 0.3333, 0.4239], ["N", 0.8333, 0.6667, 0.4239], ["N", 0.8333, 0.1667, 0.4239], ["Ga", 0.0, 0.5, 0.3816], ["Ga", 0.1667, 0.8333, 0.3816], ["Ga", 0.0, 0.0, 0.3816], ["Ga", 0.1667, 0.3333, 0.3816], ["Ga", 0.3333, 0.6667, 0.3816], ["Ga", 0.3333, 0.1667, 0.3816], ["Ga", 0.5, 0.5, 0.3816], ["Ga", 0.6667, 0.8333, 0.3816], ["Ga", 0.5, 0.0, 0.3816], ["Ga", 0.6667, 0.3333, 0.3816], ["Ga", 0.8333, 0.6667, 0.3816], ["Ga", 0.8333, 0.1667, 0.3816], ["N", 0.1667, 0.6667, 0.3678], ["N", 0.3333, 1.0, 0.3678], ["N", 0.1667, 0.1667, 0.3678], ["N", 0.3333, 0.5, 0.3678], ["N", 0.5, 0.8333, 0.3678], ["N", 0.5, 0.3333, 0.3678], ["N", 0.6667, 0.6667, 0.3678], ["N", 0.8333, 1.0, 0.3678], ["N", 0.6667, 0.1667, 0.3678], ["N", 0.8333, 0.5, 0.3678], ["N", 0.0, 0.8333, 0.3678], ["N", 1.0, 0.3333, 0.3678], ["H", 0.3333, 1.0, 0.3457], ["H", 0.1667, 0.1667, 0.3457], ["H", 0.3333, 0.5, 0.3457], ["H", 0.5, 0.8333, 0.3457], ["H", 0.6667, 0.6667, 0.3457], ["H", 0.6667, 0.1667, 0.3457], ["H", 0.8333, 0.5, 0.3457], ["H", 0.0, 0.8333, 0.3457], ["H", 1.0, 0.3333, 0.3457], ["Ga", 0.0001, 0.4954, 0.9975], ["Ga", 0.1701, 0.8306, 0.0022], ["Ga", 0.008, 0.9987, 0.0002], ["Ga", 0.1686, 0.3323, 0.9974], ["Ga", 0.3354, 0.6643, 0.0029], ["Ga", 0.3326, 0.1665, 0.0031], ["Ga", 0.5027, 0.4935, 0.0004], ["Ga", 0.6674, 0.8287, 0.0073], ["Ga", 0.5019, 0.0001, 0.0006], ["Ga", 0.6706, 0.3323, 0.0027], ["Ga", 0.8401, 0.6752, 0.9965], ["Ga", 0.8313, 0.1574, 0.9949], ["N", 0.1659, 0.6609, 0.0142], ["N", 0.3347, 0.9979, 0.0147], ["N", 0.1645, 0.1683, 0.0145], ["N", 0.3353, 0.4957, 0.0132], ["N", 0.5023, 0.8329, 0.0146], ["N", 0.5019, 0.3312, 0.0157], ["N", 0.6689, 0.6625, 0.0139], ["N", 0.837, 0.9963, 0.0123], ["N", 0.6725, 0.1629, 0.0135], ["N", 0.8398, 0.5062, 0.0123], ["N", 0.0043, 0.8333, 0.0143], ["N", 0.9977, 0.3272, 0.0108], ["Ga", 0.1652, 0.6651, 0.0564], ["Ga", 0.3335, 0.9997, 0.0568], ["Ga", 0.1662, 0.1675, 0.0564], ["Ga", 0.333, 0.498, 0.056], ["Ga", 0.4992, 0.8338, 0.0575], ["Ga", 0.5004, 0.3332, 0.0571], ["Ga", 0.6674, 0.6641, 0.0568], ["Ga", 0.8359, 0.0024, 0.0563], ["Ga", 0.6683, 0.1662, 0.0558], ["Ga", 0.8355, 0.502, 0.0553], ["Ga", 0.9999, 0.8329, 0.0563], ["Ga", 0.9996, 0.3325, 0.0545], ["N", 0.0, 0.5, 0.0699], ["N", 0.1667, 0.8333, 0.0699], ["N", 0.0, 0.0, 0.0699], ["N", 0.1667, 0.3333, 0.0699], ["N", 0.3333, 0.6667, 0.0699], ["N", 0.3333, 0.1667, 0.0699], ["N", 0.5, 0.5, 0.0699], ["N", 0.6667, 0.8333, 0.0699], ["N", 0.5, 0.0, 0.0699], ["N", 0.6667, 0.3333, 0.0699], ["N", 0.8333, 0.6667, 0.0699], ["N", 0.8333, 0.1667, 0.0699], ["Ga", 0.0, 0.5, 0.1122], ["Ga", 0.1667, 0.8333, 0.1122], ["Ga", 0.0, 0.0, 0.1122], ["Ga", 0.1667, 0.3333, 0.1122], ["Ga", 0.3333, 0.6667, 0.1122], ["Ga", 0.3333, 0.1667, 0.1122], ["Ga", 0.5, 0.5, 0.1122], ["Ga", 0.6667, 0.8333, 0.1122], ["Ga", 0.5, 0.0, 0.1122], ["Ga", 0.6667, 0.3333, 0.1122], ["Ga", 0.8333, 0.6667, 0.1122], ["Ga", 0.8333, 0.1667, 0.1122], ["N", 0.1667, 0.6667, 0.126], ["N", 0.3333, 1.0, 0.126], ["N", 0.1667, 0.1667, 0.126], ["N", 0.3333, 0.5, 0.126], ["N", 0.5, 0.8333, 0.126], ["N", 0.5, 0.3333, 0.126], ["N", 0.6667, 0.6667, 0.126], ["N", 0.8333, 1.0, 0.126], ["N", 0.6667, 0.1667, 0.126], ["N", 0.8333, 0.5, 0.126], ["N", 0.0, 0.8333, 0.126], ["N", 1.0, 0.3333, 0.126], ["Ga", 0.1667, 0.6667, 0.1683], ["Ga", 0.3333, 1.0, 0.1683], ["Ga", 0.1667, 0.1667, 0.1683], ["Ga", 0.3333, 0.5, 0.1683], ["Ga", 0.5, 0.8333, 0.1683], ["Ga", 0.5, 0.3333, 0.1683], ["Ga", 0.6667, 0.6667, 0.1683], ["Ga", 0.8333, 1.0, 0.1683], ["Ga", 0.6667, 0.1667, 0.1683], ["Ga", 0.8333, 0.5, 0.1683], ["Ga", 0.0, 0.8333, 0.1683], ["Ga", 1.0, 0.3333, 0.1683], ["N", 0.0, 0.5, 0.1821], ["N", 0.1667, 0.8333, 0.1821], ["N", 0.0, 0.0, 0.1821], ["N", 0.1667, 0.3333, 0.1821], ["N", 0.3333, 0.6667, 0.1821], ["N", 0.3333, 0.1667, 0.1821], ["N", 0.5, 0.5, 0.1821], ["N", 0.6667, 0.8333, 0.1821], ["N", 0.5, 0.0, 0.1821], ["N", 0.6667, 0.3333, 0.1821], ["N", 0.8333, 0.6667, 0.1821], ["N", 0.8333, 0.1667, 0.1821], ["Ga", 0.0, 0.5, 0.2244], ["Ga", 0.1667, 0.8333, 0.2244], ["Ga", 0.0, 0.0, 0.2244], ["Ga", 0.1667, 0.3333, 0.2244], ["Ga", 0.3333, 0.6667, 0.2244], ["Ga", 0.3333, 0.1667, 0.2244], ["Ga", 0.5, 0.5, 0.2244], ["Ga", 0.6667, 0.8333, 0.2244], ["Ga", 0.5, 0.0, 0.2244], ["Ga", 0.6667, 0.3333, 0.2244], ["Ga", 0.8333, 0.6667, 0.2244], ["Ga", 0.8333, 0.1667, 0.2244], ["N", 0.1667, 0.6667, 0.2382], ["N", 0.3333, 1.0, 0.2382], ["N", 0.1667, 0.1667, 0.2382], ["N", 0.3333, 0.5, 0.2382], ["N", 0.5, 0.8333, 0.2382], ["N", 0.5, 0.3333, 0.2382], ["N", 0.6667, 0.6667, 0.2382], ["N", 0.8333, 1.0, 0.2382], ["N", 0.6667, 0.1667, 0.2382], ["N", 0.8333, 0.5, 0.2382], ["N", 0.0, 0.8333, 0.2382], ["N", 1.0, 0.3333, 0.2382], ["H", 0.3333, 1.0, 0.2602], ["H", 0.1667, 0.1667, 0.2602], ["H", 0.3333, 0.5, 0.2602], ["H", 0.5, 0.8333, 0.2602], ["H", 0.6667, 0.6667, 0.2602], ["H", 0.6667, 0.1667, 0.2602], ["H", 0.8333, 0.5, 0.2602], ["H", 0.0, 0.8333, 0.2602], ["H", 1.0, 0.3333, 0.2602], ["Tm", 0.4875, 0.583, 0.7889], ["O", 0.6682, 0.3461, 0.6468], ["N", 0.7268, 0.0968, 0.8165], ["Tm", 0.5974, 0.6925, 0.8764], ["N", 0.2995, 0.5441, 0.7647], ["Tm", 0.1446, 0.5519, 0.7918], ["Tm", 0.8362, 0.2252, 0.7308], ["O", 0.5172, 0.4974, 0.9602], ["Al", 0.1784, 0.1689, 0.9421], ["O", 0.3773, 0.1894, 0.7539], ["O", 0.3171, 0.1703, 0.9643], ["O", 0.9225, 0.4, 0.8007], ["Tm", 0.4811, 0.1679, 0.94], ["O", 0.0316, 0.4992, 0.956], ["Al", 0.8661, 0.5287, 0.788], ["O", 0.1542, 0.8006, 0.9612], ["Al", 0.735, 0.2393, 0.7949], ["O", 0.0976, 0.9129, 0.8437], ["Tm", 0.1062, 0.6903, 0.7315], ["Tm", 0.4402, 0.0355, 0.7569], ["Tm", 0.6476, 0.4622, 0.8348], ["N", 0.4786, 0.5038, 0.8338], ["O", 0.042, 0.9967, 0.9594], ["O", 0.3311, 0.178, 0.646], ["O", 0.0225, 0.5346, 0.6467], ["N", 0.8506, 0.7151, 0.9559], ["O", 0.7148, 0.5866, 0.8756], ["Tm", 0.6199, 0.8656, 0.6867], ["O", 0.8343, 0.6788, 0.6445], ["O", 0.5536, 0.244, 0.8548], ["O", 0.3336, 0.853, 0.8491], ["O", 0.0104, 0.0153, 0.6447], ["O", 0.1716, 0.3651, 0.6451], ["Tm", 0.8287, 0.9252, 0.9304], ["Tm", 0.7702, 0.676, 0.73], ["Tm", 0.7786, 0.9666, 0.7832], ["O", 0.2827, 0.1745, 0.9112], ["O", 0.2497, 0.8337, 0.7009], ["O", 0.4, 0.4948, 0.8922], ["Al", 0.1787, 0.6633, 0.9474], ["O", 0.8405, 0.6338, 0.8164], ["Tm", 0.9785, 0.0269, 0.726], ["O", 0.0285, 0.2068, 0.8539], ["O", 0.8096, 0.2385, 0.8857], ["O", 0.9541, 0.6985, 0.7042], ["Tm", 0.6576, 0.1663, 0.6718], ["Tm", 0.3305, 0.0062, 0.6727], ["N", 0.6653, 0.1879, 0.7583], ["Tm", 0.3339, 0.043, 0.8403], ["Tm", 0.4013, 0.5593, 0.9355], ["Tm", 0.9983, 0.8568, 0.6724], ["O", 0.6594, 0.3319, 0.964], ["N", 0.4828, 0.1816, 0.701], ["Al", 0.3234, 0.1774, 0.7179], ["Al", 0.6391, 0.2189, 0.8864], ["O", 0.8349, 0.1221, 0.9555], ["N", 0.6667, 0.5459, 0.6915], ["Tm", 0.1583, 0.191, 0.6684], ["Tm", 0.6933, 0.5052, 0.9389], ["O", 0.1142, 0.4342, 0.8893], ["Tm", 0.5089, 0.9061, 0.8191], ["Tm", 0.2477, 0.6943, 0.6728], ["O", 0.1812, 0.328, 0.9561], ["Tm", 0.8108, 0.0247, 0.8511], ["Tm", 0.9617, 0.3685, 0.8539], ["Tm", 0.2577, 0.3928, 0.8533], ["N", 0.5526, 0.8058, 0.7802], ["O", 0.3104, 0.8108, 0.7562], ["Tm", 0.5009, 0.356, 0.6722], ["O", 0.3303, 0.3294, 0.7016], ["O", 0.846, 0.8973, 0.884], ["O", 0.2667, 0.7192, 0.9142], ["N", 0.4874, 0.9568, 0.6531], ["Tm", 0.6106, 0.3558, 0.7481], ["O", 0.6845, 0.3753, 0.7965], ["Al", 0.4187, 0.7382, 0.7499], ["O", 0.9198, 0.1289, 0.7568], ["O", 0.5178, 0.0571, 0.9023], ["Tm", 0.203, 0.6631, 0.8707], ["O", 0.0497, 0.6743, 0.7824], ["O", 0.8243, 0.3433, 0.6952], ["O", 0.2782, 0.2027, 0.8541], ["O", 0.9897, 0.5804, 0.8647], ["O", 0.5939, 0.5383, 0.758], ["O", 0.5956, 0.8548, 0.8546], ["O", 0.8181, 0.8616, 0.7012], ["O", 0.3306, 0.6724, 0.963], ["Tm", 0.2844, 0.4861, 0.7196], ["O", 0.9028, 0.8632, 0.7609], ["Tm", 0.9305, 0.7347, 0.8697], ["Tm", 0.4462, 0.3282, 0.8846], ["N", 0.4385, 0.7049, 0.7098], ["O", 0.49, 0.9964, 0.9614], ["O", 0.5131, 0.5116, 0.6422], ["O", 0.8634, 0.9201, 0.8192], ["N", 0.5928, 0.7651, 0.9229], ["Tm", 0.4785, 0.8792, 0.925], ["Al", 0.0295, 0.8349, 0.9446], ["Al", 0.6667, 0.6437, 0.6587], ["O", 0.4198, 0.0315, 0.802], ["O", 0.7005, 0.0588, 0.7053], ["O", 0.8337, 0.1902, 0.6463], ["O", 0.0251, 0.2167, 0.7007], ["N", 0.1573, 0.0375, 0.7014], ["N", 0.1261, 0.5344, 0.7042], ["Tm", 0.8444, 0.5228, 0.6753], ["O", 0.8329, 0.5248, 0.75], ["N", 0.6075, 0.3342, 0.9097], ["Tm", 0.0035, 0.3561, 0.6712], ["O", 0.6621, 0.7946, 0.6469], ["Tm", 0.9824, 0.3004, 0.9254], ["Tm", 0.0941, 0.0653, 0.8793], ["Tm", 0.9836, 0.8356, 0.8017], ["O", 0.1865, 0.5232, 0.8343], ["O", 0.1586, 0.8339, 0.6471], ["O", 0.0267, 0.1349, 0.9168], ["O", 0.0454, 0.8584, 0.9071]]}, "structure_after_r2scan": {"lattice_angstrom": [[9.567, 5.524, 0.0], [-9.567, 5.524, 0.0], [0.0, 0.0, 46.302]], "sites_fractional": [["Ga", 0.9982, 0.5035, 0.6067], ["Ga", 0.1641, 0.8378, 0.608], ["Ga", 0.9992, 0.0061, 0.6057], ["Ga", 0.1646, 0.34, 0.6056], ["Ga", 0.3338, 0.6693, 0.5981], ["Ga", 0.3327, 0.1696, 0.606], ["Ga", 0.4995, 0.5011, 0.6031], ["Ga", 0.6666, 0.8319, 0.6075], ["Ga", 0.4973, 0.9929, 0.6128], ["Ga", 0.665, 0.3345, 0.6071], ["Ga", 0.8346, 0.6707, 0.6037], ["Ga", 0.831, 0.1699, 0.6078], ["N", 0.1665, 0.6716, 0.5925], ["N", 0.3347, 0.0008, 0.5941], ["N", 0.1673, 0.1732, 0.592], ["N", 0.3323, 0.5018, 0.5907], ["N", 0.5028, 0.8356, 0.5927], ["N", 0.4995, 0.3336, 0.5915], ["N", 0.6672, 0.6697, 0.5908], ["N", 0.8291, 0.0015, 0.5931], ["N", 0.6602, 0.1637, 0.594], ["N", 0.8318, 0.5013, 0.592], ["N", 0.0011, 0.8387, 0.5918], ["N", 0.9972, 0.3368, 0.592], ["Ga", 0.1644, 0.6674, 0.5495], ["Ga", 0.3346, 0.0001, 0.5515], ["Ga", 0.1671, 0.1674, 0.5501], ["Ga", 0.3328, 0.4984, 0.5486], ["Ga", 0.5033, 0.837, 0.5499], ["Ga", 0.5003, 0.3323, 0.5499], ["Ga", 0.6673, 0.6679, 0.5494], ["Ga", 0.8327, 0.0006, 0.5507], ["Ga", 0.6651, 0.1657, 0.5516], ["Ga", 0.8324, 0.4993, 0.5501], ["Ga", 0.0008, 0.8346, 0.55], ["Ga", 0.9988, 0.3331, 0.5503], ["N", 0.0, 0.5, 0.5361], ["N", 0.1667, 0.8333, 0.5361], ["N", 0.0, 0.0, 0.5361], ["N", 0.1667, 0.3333, 0.5361], ["N", 0.3333, 0.6667, 0.5361], ["N", 0.3333, 0.1667, 0.5361], ["N", 0.5, 0.5, 0.5361], ["N", 0.6667, 0.8333, 0.5361], ["N", 0.5, 0.0, 0.5361], ["N", 0.6667, 0.3333, 0.5361], ["N", 0.8333, 0.6667, 0.5361], ["N", 0.8333, 0.1667, 0.5361], ["Ga", 0.0, 0.5, 0.4938], ["Ga", 0.1667, 0.8333, 0.4938], ["Ga", 0.0, 0.0, 0.4938], ["Ga", 0.1667, 0.3333, 0.4938], ["Ga", 0.3333, 0.6667, 0.4938], ["Ga", 0.3333, 0.1667, 0.4938], ["Ga", 0.5, 0.5, 0.4938], ["Ga", 0.6667, 0.8333, 0.4938], ["Ga", 0.5, 0.0, 0.4938], ["Ga", 0.6667, 0.3333, 0.4938], ["Ga", 0.8333, 0.6667, 0.4938], ["Ga", 0.8333, 0.1667, 0.4938], ["N", 0.1667, 0.6667, 0.48], ["N", 0.3333, 1.0, 0.48], ["N", 0.1667, 0.1667, 0.48], ["N", 0.3333, 0.5, 0.48], ["N", 0.5, 0.8333, 0.48], ["N", 0.5, 0.3333, 0.48], ["N", 0.6667, 0.6667, 0.48], ["N", 0.8333, 1.0, 0.48], ["N", 0.6667, 0.1667, 0.48], ["N", 0.8333, 0.5, 0.48], ["N", 0.0, 0.8333, 0.48], ["N", 1.0, 0.3333, 0.48], ["Ga", 0.1667, 0.6667, 0.4377], ["Ga", 0.3333, 1.0, 0.4377], ["Ga", 0.1667, 0.1667, 0.4377], ["Ga", 0.3333, 0.5, 0.4377], ["Ga", 0.5, 0.8333, 0.4377], ["Ga", 0.5, 0.3333, 0.4377], ["Ga", 0.6667, 0.6667, 0.4377], ["Ga", 0.8333, 1.0, 0.4377], ["Ga", 0.6667, 0.1667, 0.4377], ["Ga", 0.8333, 0.5, 0.4377], ["Ga", 0.0, 0.8333, 0.4377], ["Ga", 1.0, 0.3333, 0.4377], ["N", 0.0, 0.5, 0.4239], ["N", 0.1667, 0.8333, 0.4239], ["N", 0.0, 0.0, 0.4239], ["N", 0.1667, 0.3333, 0.4239], ["N", 0.3333, 0.6667, 0.4239], ["N", 0.3333, 0.1667, 0.4239], ["N", 0.5, 0.5, 0.4239], ["N", 0.6667, 0.8333, 0.4239], ["N", 0.5, 0.0, 0.4239], ["N", 0.6667, 0.3333, 0.4239], ["N", 0.8333, 0.6667, 0.4239], ["N", 0.8333, 0.1667, 0.4239], ["Ga", 0.0, 0.5, 0.3816], ["Ga", 0.1667, 0.8333, 0.3816], ["Ga", 0.0, 0.0, 0.3816], ["Ga", 0.1667, 0.3333, 0.3816], ["Ga", 0.3333, 0.6667, 0.3816], ["Ga", 0.3333, 0.1667, 0.3816], ["Ga", 0.5, 0.5, 0.3816], ["Ga", 0.6667, 0.8333, 0.3816], ["Ga", 0.5, 0.0, 0.3816], ["Ga", 0.6667, 0.3333, 0.3816], ["Ga", 0.8333, 0.6667, 0.3816], ["Ga", 0.8333, 0.1667, 0.3816], ["N", 0.1667, 0.6667, 0.3678], ["N", 0.3333, 1.0, 0.3678], ["N", 0.1667, 0.1667, 0.3678], ["N", 0.3333, 0.5, 0.3678], ["N", 0.5, 0.8333, 0.3678], ["N", 0.5, 0.3333, 0.3678], ["N", 0.6667, 0.6667, 0.3678], ["N", 0.8333, 1.0, 0.3678], ["N", 0.6667, 0.1667, 0.3678], ["N", 0.8333, 0.5, 0.3678], ["N", 0.0, 0.8333, 0.3678], ["N", 1.0, 0.3333, 0.3678], ["H", 0.3333, 1.0, 0.3457], ["H", 0.1667, 0.1667, 0.3457], ["H", 0.3333, 0.5, 0.3457], ["H", 0.5, 0.8333, 0.3457], ["H", 0.6667, 0.6667, 0.3457], ["H", 0.6667, 0.1667, 0.3457], ["H", 0.8333, 0.5, 0.3457], ["H", 0.0, 0.8333, 0.3457], ["H", 1.0, 0.3333, 0.3457], ["Ga", 0.9981, 0.4945, 0.9972], ["Ga", 0.1685, 0.8303, 0.0022], ["Ga", 0.0066, 0.9986, 0.0001], ["Ga", 0.1672, 0.3318, 0.9971], ["Ga", 0.3338, 0.6647, 0.0027], ["Ga", 0.3306, 0.166, 0.0026], ["Ga", 0.5028, 0.4926, 0.9997], ["Ga", 0.6663, 0.8281, 0.0055], ["Ga", 0.501, 0.0004, 0.0004], ["Ga", 0.6697, 0.3331, 0.0013], ["Ga", 0.8381, 0.6745, 0.996], ["Ga", 0.83, 0.1576, 0.9947], ["N", 0.1643, 0.6606, 0.0143], ["N", 0.3333, 0.9978, 0.0147], ["N", 0.1635, 0.1682, 0.0146], ["N", 0.3351, 0.4961, 0.0129], ["N", 0.5017, 0.8329, 0.0145], ["N", 0.5008, 0.3302, 0.0154], ["N", 0.6673, 0.6621, 0.0138], ["N", 0.8356, 0.9959, 0.0125], ["N", 0.6715, 0.1642, 0.0134], ["N", 0.8387, 0.5057, 0.0123], ["N", 0.003, 0.8331, 0.0144], ["N", 0.9973, 0.3276, 0.011], ["Ga", 0.1648, 0.665, 0.0563], ["Ga", 0.3333, 0.9998, 0.0565], ["Ga", 0.1659, 0.1675, 0.0562], ["Ga", 0.3331, 0.4979, 0.0555], ["Ga", 0.4996, 0.8338, 0.057], ["Ga", 0.5004, 0.3331, 0.0566], ["Ga", 0.6672, 0.6645, 0.0563], ["Ga", 0.8353, 0.0018, 0.0558], ["Ga", 0.6683, 0.1667, 0.0554], ["Ga", 0.8352, 0.5019, 0.0549], ["Ga", 0.9996, 0.8329, 0.056], ["Ga", 0.9995, 0.3325, 0.0542], ["N", 0.0, 0.5, 0.0699], ["N", 0.1667, 0.8333, 0.0699], ["N", 0.0, 0.0, 0.0699], ["N", 0.1667, 0.3333, 0.0699], ["N", 0.3333, 0.6667, 0.0699], ["N", 0.3333, 0.1667, 0.0699], ["N", 0.5, 0.5, 0.0699], ["N", 0.6667, 0.8333, 0.0699], ["N", 0.5, 0.0, 0.0699], ["N", 0.6667, 0.3333, 0.0699], ["N", 0.8333, 0.6667, 0.0699], ["N", 0.8333, 0.1667, 0.0699], ["Ga", 0.0, 0.5, 0.1122], ["Ga", 0.1667, 0.8333, 0.1122], ["Ga", 0.0, 0.0, 0.1122], ["Ga", 0.1667, 0.3333, 0.1122], ["Ga", 0.3333, 0.6667, 0.1122], ["Ga", 0.3333, 0.1667, 0.1122], ["Ga", 0.5, 0.5, 0.1122], ["Ga", 0.6667, 0.8333, 0.1122], ["Ga", 0.5, 0.0, 0.1122], ["Ga", 0.6667, 0.3333, 0.1122], ["Ga", 0.8333, 0.6667, 0.1122], ["Ga", 0.8333, 0.1667, 0.1122], ["N", 0.1667, 0.6667, 0.126], ["N", 0.3333, 1.0, 0.126], ["N", 0.1667, 0.1667, 0.126], ["N", 0.3333, 0.5, 0.126], ["N", 0.5, 0.8333, 0.126], ["N", 0.5, 0.3333, 0.126], ["N", 0.6667, 0.6667, 0.126], ["N", 0.8333, 1.0, 0.126], ["N", 0.6667, 0.1667, 0.126], ["N", 0.8333, 0.5, 0.126], ["N", 0.0, 0.8333, 0.126], ["N", 1.0, 0.3333, 0.126], ["Ga", 0.1667, 0.6667, 0.1683], ["Ga", 0.3333, 1.0, 0.1683], ["Ga", 0.1667, 0.1667, 0.1683], ["Ga", 0.3333, 0.5, 0.1683], ["Ga", 0.5, 0.8333, 0.1683], ["Ga", 0.5, 0.3333, 0.1683], ["Ga", 0.6667, 0.6667, 0.1683], ["Ga", 0.8333, 1.0, 0.1683], ["Ga", 0.6667, 0.1667, 0.1683], ["Ga", 0.8333, 0.5, 0.1683], ["Ga", 0.0, 0.8333, 0.1683], ["Ga", 1.0, 0.3333, 0.1683], ["N", 0.0, 0.5, 0.1821], ["N", 0.1667, 0.8333, 0.1821], ["N", 0.0, 0.0, 0.1821], ["N", 0.1667, 0.3333, 0.1821], ["N", 0.3333, 0.6667, 0.1821], ["N", 0.3333, 0.1667, 0.1821], ["N", 0.5, 0.5, 0.1821], ["N", 0.6667, 0.8333, 0.1821], ["N", 0.5, 0.0, 0.1821], ["N", 0.6667, 0.3333, 0.1821], ["N", 0.8333, 0.6667, 0.1821], ["N", 0.8333, 0.1667, 0.1821], ["Ga", 0.0, 0.5, 0.2244], ["Ga", 0.1667, 0.8333, 0.2244], ["Ga", 0.0, 0.0, 0.2244], ["Ga", 0.1667, 0.3333, 0.2244], ["Ga", 0.3333, 0.6667, 0.2244], ["Ga", 0.3333, 0.1667, 0.2244], ["Ga", 0.5, 0.5, 0.2244], ["Ga", 0.6667, 0.8333, 0.2244], ["Ga", 0.5, 0.0, 0.2244], ["Ga", 0.6667, 0.3333, 0.2244], ["Ga", 0.8333, 0.6667, 0.2244], ["Ga", 0.8333, 0.1667, 0.2244], ["N", 0.1667, 0.6667, 0.2382], ["N", 0.3333, 1.0, 0.2382], ["N", 0.1667, 0.1667, 0.2382], ["N", 0.3333, 0.5, 0.2382], ["N", 0.5, 0.8333, 0.2382], ["N", 0.5, 0.3333, 0.2382], ["N", 0.6667, 0.6667, 0.2382], ["N", 0.8333, 1.0, 0.2382], ["N", 0.6667, 0.1667, 0.2382], ["N", 0.8333, 0.5, 0.2382], ["N", 0.0, 0.8333, 0.2382], ["N", 1.0, 0.3333, 0.2382], ["H", 0.3333, 1.0, 0.2602], ["H", 0.1667, 0.1667, 0.2602], ["H", 0.3333, 0.5, 0.2602], ["H", 0.5, 0.8333, 0.2602], ["H", 0.6667, 0.6667, 0.2602], ["H", 0.6667, 0.1667, 0.2602], ["H", 0.8333, 0.5, 0.2602], ["H", 0.0, 0.8333, 0.2602], ["H", 1.0, 0.3333, 0.2602], ["Tm", 0.4917, 0.59, 0.7917], ["O", 0.6645, 0.3463, 0.6472], ["N", 0.7247, 0.1123, 0.8193], ["Tm", 0.5872, 0.6893, 0.8769], ["N", 0.2979, 0.5412, 0.7678], ["Tm", 0.1598, 0.5911, 0.7928], ["Tm", 0.8407, 0.2496, 0.7336], ["O", 0.5168, 0.4935, 0.9599], ["Al", 0.1731, 0.1681, 0.9419], ["O", 0.3678, 0.1801, 0.7545], ["O", 0.3138, 0.1703, 0.964], ["O", 0.9203, 0.4146, 0.8007], ["Tm", 0.4794, 0.1687, 0.9397], ["O", 0.0255, 0.4984, 0.9561], ["Al", 0.8587, 0.5355, 0.7886], ["O", 0.1497, 0.7998, 0.9616], ["Al", 0.7269, 0.2462, 0.7962], ["O", 0.0855, 0.9147, 0.8439], ["Tm", 0.0915, 0.6931, 0.733], ["Tm", 0.4322, 0.0236, 0.7555], ["Tm", 0.648, 0.4624, 0.8378], ["N", 0.4801, 0.5075, 0.8374], ["O", 0.0406, 0.9983, 0.9598], ["O", 0.3307, 0.1819, 0.646], ["O", 0.0054, 0.5297, 0.6457], ["N", 0.8472, 0.7188, 0.9561], ["O", 0.7095, 0.5865, 0.8801], ["Tm", 0.6269, 0.8718, 0.6887], ["O", 0.8273, 0.6822, 0.6438], ["O", 0.542, 0.2332, 0.8543], ["O", 0.3137, 0.8447, 0.8466], ["O", 0.0083, 0.0252, 0.6447], ["O", 0.1692, 0.37, 0.6447], ["Tm", 0.822, 0.9178, 0.9305], ["Tm", 0.7644, 0.6794, 0.7306], ["Tm", 0.775, 0.9836, 0.7834], ["O", 0.2738, 0.1712, 0.9109], ["O", 0.2577, 0.8443, 0.7054], ["O", 0.3902, 0.4919, 0.8938], ["Al", 0.1723, 0.6619, 0.9474], ["O", 0.828, 0.6393, 0.8177], ["Tm", 0.9715, 0.0396, 0.7263], ["O", 0.0221, 0.208, 0.8544], ["O", 0.803, 0.2326, 0.8853], ["O", 0.9482, 0.7038, 0.7044], ["Tm", 0.6571, 0.1689, 0.6735], ["Tm", 0.3244, 0.004, 0.673], ["N", 0.6578, 0.1866, 0.7599], ["Tm", 0.324, 0.0425, 0.839], ["Tm", 0.3919, 0.5514, 0.9369], ["Tm", 0.9884, 0.8621, 0.6727], ["O", 0.6612, 0.3378, 0.9627], ["N", 0.4781, 0.1801, 0.7015], ["Al", 0.318, 0.173, 0.7186], ["Al", 0.6299, 0.2106, 0.8854], ["O", 0.8316, 0.1216, 0.9559], ["N", 0.6635, 0.555, 0.6913], ["Tm", 0.1616, 0.199, 0.6688], ["Tm", 0.6926, 0.5101, 0.9355], ["O", 0.106, 0.4346, 0.8887], ["Tm", 0.5029, 0.9112, 0.82], ["Tm", 0.2783, 0.7043, 0.6804], ["O", 0.1806, 0.3288, 0.9563], ["Tm", 0.7993, 0.0269, 0.8533], ["Tm", 0.9491, 0.3638, 0.8506], ["Tm", 0.2474, 0.3949, 0.8544], ["N", 0.5475, 0.8132, 0.7811], ["O", 0.2903, 0.7873, 0.7612], ["Tm", 0.4995, 0.3587, 0.6735], ["O", 0.3312, 0.3297, 0.7032], ["O", 0.8367, 0.8919, 0.8842], ["O", 0.2571, 0.7185, 0.9143], ["N", 0.4864, 0.9572, 0.6538], ["Tm", 0.5964, 0.3533, 0.7505], ["O", 0.6769, 0.3813, 0.7976], ["Al", 0.4106, 0.7293, 0.7518], ["O", 0.9267, 0.1498, 0.7581], ["O", 0.5106, 0.052, 0.9024], ["Tm", 0.1874, 0.6591, 0.8709], ["O", 0.0328, 0.6889, 0.7822], ["O", 0.8222, 0.349, 0.6951], ["O", 0.2698, 0.2029, 0.8534], ["O", 0.9733, 0.5753, 0.8644], ["O", 0.5906, 0.5426, 0.7593], ["O", 0.5827, 0.8568, 0.8568], ["O", 0.8173, 0.8674, 0.7011], ["O", 0.3235, 0.6712, 0.9631], ["Tm", 0.2625, 0.4656, 0.7235], ["O", 0.8899, 0.8736, 0.761], ["Tm", 0.9218, 0.737, 0.8701], ["Tm", 0.4367, 0.3248, 0.8841], ["N", 0.4357, 0.7067, 0.7118], ["O", 0.4878, 0.9967, 0.9616], ["O", 0.507, 0.5109, 0.642], ["O", 0.8484, 0.9255, 0.8197], ["N", 0.5877, 0.7613, 0.9245], ["Tm", 0.4707, 0.8744, 0.9252], ["Al", 0.0272, 0.8368, 0.9449], ["Al", 0.6598, 0.6447, 0.6583], ["O", 0.4097, 0.0289, 0.8007], ["O", 0.7169, 0.0698, 0.7071], ["O", 0.8329, 0.1933, 0.6467], ["O", 0.0447, 0.2426, 0.7026], ["N", 0.15, 0.0393, 0.7016], ["N", 0.1222, 0.5402, 0.7069], ["Tm", 0.8436, 0.5296, 0.675], ["O", 0.8245, 0.5208, 0.75], ["N", 0.6013, 0.3287, 0.9082], ["Tm", 0.003, 0.3643, 0.6715], ["O", 0.6543, 0.796, 0.6473], ["Tm", 0.9716, 0.2963, 0.9232], ["Tm", 0.0884, 0.0671, 0.8787], ["Tm", 0.9697, 0.8422, 0.802], ["O", 0.1777, 0.5242, 0.8345], ["O", 0.15, 0.8413, 0.6475], ["O", 0.02, 0.1339, 0.917], ["O", 0.04, 0.8586, 0.9076]]}, "definitions": "The barrier for holes is the channel's valence edge less the insulator's, and that for electrons is the insulator's conduction edge less the channel's. By our own rule, the glass's valence edge passes over one filled level for every 20 anions, which in oxides usually puts it 0.2 to 0.7 eV under the highest, and with nitrogen can put it further. Its conduction edge passes over up to as many empty levels that are spread over fewer than ten atoms.", "run_times": ["r²SCAN and HSE06 on the channel's crystal in our DFT code (4 atoms): 11 s on 16 vCPUs (Intel Xeon).", "melt, quench and vibrations of the glass with PET-MAD, 6 runs (104 atoms): 1,090 to 2,278 s each on 4 vCPUs (AMD EPYC, Intel Xeon).", "r²SCAN relaxation of the glass in our DFT code, 6 runs (104 atoms): 208 to 635 s each on 16 vCPUs (Intel Xeon).", "levels of the glass in our DFT code, once with HSE06 and twice with dielectric-dependent PBE0, 6 runs (104 atoms): 321 to 782 s each on 16 vCPUs (Intel Xeon).", "melt and quench of the insulator on the channel with PET-MAD, 10 runs (285 atoms): 879 to 3,126 s each on 16 vCPUs (AMD EPYC, Intel Xeon).", "r²SCAN relaxation of the stack in our DFT code, 10 runs (375 atoms): 431 to 1,145 s each on 16 vCPUs (Intel Xeon)."]}